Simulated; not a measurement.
{"formula": "C24H20N6O2", "space_group": "P-1", "property": "Bader charges", "method": {"name": "r²SCAN+rVV10, with Bader's analysis of the density", "program": "our DFT code", "known_error": "In our tests on over 100 crystals, our DFT code's and VASP's mean charges of an element differed by 0.01 e in the median, and by about 0.3 e at most, in perchlorates, where our DFT code's match a calculation with all the electrons."}, "notes": ["Sites are numbered by element in the order of the structure's list, and are given only where an element's atoms differ by 0.05 e or more.", "A Bader charge is not an oxidation state: in a salt it's usually smaller, and in an alloy it also counts how the atoms share the space.", "Our own script averages the atoms' charges, and gives any maximum of the density on a bond between two like atoms of a non-metal or metalloid to those atoms."], "caution": "The crystal's structure or ground state is in some doubt; see the notes after the results.", "structure": {"cell": {"a": 7.023, "b": 8.891, "c": 9.116, "alpha": 116.9, "beta": 90.93, "gamma": 109.73}, "sites": [["C", "2i", 0.0351, 0.0684, 0.3885], ["C", "2i", 0.1567, 0.968, 0.5641], ["C", "2i", 0.1556, 0.5376, 0.6998], ["C", "2i", 0.1908, 0.0382, 0.4531], ["C", "2i", 0.1784, 0.4641, 0.8014], ["C", "2i", 0.2466, 0.5787, 0.975], ["C", "2i", 0.2503, 0.3272, 0.0315], ["C", "2i", 0.2523, 0.824, 0.9254], ["C", "2i", 0.2826, 0.5104, 0.0887], ["C", "2i", 0.2824, 0.7632, 0.0359], ["C", "2i", 0.3526, 0.6246, 0.2623], ["C", "2i", 0.3596, 0.3884, 0.2948], ["H", "2i", 0.0609, 0.1192, 0.2995], ["H", "2i", 0.1074, 0.4504, 0.5646], ["H", "2i", 0.1452, 0.319, 0.742], ["H", "2i", 0.1929, 0.2259, 0.8995], ["H", "2i", 0.2545, 0.8483, 0.6645], ["H", "2i", 0.2786, 0.9672, 0.9727], ["H", "2i", 0.3414, 0.0705, 0.4199], ["H", "2i", 0.3377, 0.8619, 0.1679], ["H", "2i", 0.3797, 0.7688, 0.322], ["H", "2i", 0.3977, 0.3415, 0.3783], ["O", "2i", 0.3118, 0.939, 0.6236], ["N", "2i", 0.1921, 0.7146, 0.759], ["N", "2i", 0.2879, 0.2654, 0.1327], ["N", "2i", 0.3911, 0.565, 0.365]], "relaxed_in": "r²SCAN+rVV10", "starting_structure": "a measured one from the Crystallography Open Database"}, "values": {"mean_charges_e": {"C": 0.31, "H": 0.14, "O": -1.23, "N": -1.31}, "charges_of_unlike_sites_e": {"C1": -0.06, "C2": 0.53, "C3": 0.55, "C4": -0.05, "C5": -0.03, "C6": -0.01, "C7": 0.57, "C8": 0.53, "C9": -0.01, "C10": -0.03, "C11": 0.58, "C12": 1.14, "H1": 0.06, "H2": 0.08, "H3": 0.08, "H4": 0.08, "H5": 0.63, "H6": 0.12, "H7": 0.08, "H8": 0.09, "H9": 0.1, "H10": 0.12}, "mean_basin_volumes_Å3": {"C": 9.6, "H": 5.3, "O": 16.5, "N": 15.7}}, "ground_state": {"method": "r²SCAN+rVV10", "program": "our DFT code", "energy_above_hull_meV_per_atom": 230, "magnetic_order": "none"}, "notes_on_the_results": {"notes": ["The remaining notes are on the crystal's structure and ground state.", "Its volume ends 8% smaller than in the measured structure from which it began. The calculation leaves out thermal and zero-point expansion.", "In our tests on crystals of molecules, so narrow a gap in r²SCAN+rVV10 was typically 25 to 40% narrower than HSE06's, which may itself be too narrow."]}, "run_times": {"this_property": ["Our DFT code, r²SCAN+rVV10 single point with Bader charges (52 atoms, 96 k-points): 31 s on 16 vCPUs (AMD EPYC)."]}}